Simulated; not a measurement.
{"formula": "C8H18BrLiN2O4", "space_group": "Fdd2", "property": "lattice thermal conductivity", "of": {"temperature_K": 600}, "method": {"name": "the phonons' Boltzmann equation with three-phonon, four-phonon and isotope scattering, and wave-like tunnelling between branches, on forces from r²SCAN+rVV10", "program": "The DFT code, phono3py 4.13 and FourPhonon 1.3, with our own scripts for the force constants", "known_error": "In our tests near 300 K, some in PBEsol, crystals that were too anharmonic for this method or had imaginary modes came out at 0.3 to 4 times the measured value."}, "notes": ["An element's sites are numbered in the order in which the structure lists them.", "Wavevectors q are in the reciprocal axes of the conventional cell.", "The remaining notes are on the crystal's structure and ground state.", "The gap in r²SCAN+rVV10 is typically 20 to 30% too narrow, by our tests."], "caution": "Some of these results are doubtful; see the notes after them.", "values": {"conductivity_W_per_m_K": null}, "structure": {"cell": {"a": 14.186, "b": 14.751, "c": 12.225}, "sites": [["Li", "8a", 0, 0, 0.001], ["C", "16b", 0.0208, 0.1995, 0.3859], ["C", "16b", 0.0753, 0.2493, 0.041], ["C", "16b", 0.0966, 0.2369, 0.5613], ["C", "16b", 0.1008, 0.1645, 0.1046], ["O", "16b", 0.0555, 0.0931, 0.0894], ["O", "16b", 0.079, 0.4229, 0.417], ["N", "16b", 0.0176, 0.2577, 0.4853], ["H", "16b", 0.0099, 0.1295, 0.4112], ["H", "16b", 0.0296, 0.325, 0.4603], ["H", "16b", 0.0355, 0.2785, 0.8312], ["H", "16b", 0.0752, 0.3097, 0.0925], ["H", "16b", 0.0892, 0.2081, 0.3475], ["H", "16b", 0.0902, 0.1665, 0.5871], ["H", "16b", 0.0922, 0.2822, 0.6313], ["H", "16b", 0.0877, 0.4985, 0.7674], ["H", "16b", 0.12, 0.0079, 0.7284], ["Br", "8a", 0, 0, 0.5676]], "relaxed_in": "r²SCAN+rVV10", "starting_structure": "a measured one from the Crystallography Open Database"}, "ground_state": {"method": "r²SCAN+rVV10", "program": "dft", "energy_above_hull_meV_per_atom": 120, "magnetic_order": "none"}, "notes_on_the_results": {"notes": ["The conductivity isn't settled, since at 600 K the calculated widths of its phonons are on average 53.7% of their frequencies, counting none as over 100%, and we trust this perturbation theory only up to 8%. Without four-phonon scattering, whose calculated rates are unsure once they are so high, the mean width would be 8.6%. The fitted force constants give no imaginary phonon.", "The solution itself came to 4.36 W/(m K), as a mean over directions. That and the figures below may be far off, and count as no values. In our tests, crystals that were too anharmonic mostly came out at 0.4 to 0.9 times their measured conductivities, but CuI at 4 times. The force constants were fitted to the forces in 70 randomly displaced supercells, with Born charges found by perturbation theory with r²SCAN.", "By direction, the solution came to 4.41 W/(m K) along a, 4.59 along b and 4.09 along c.", "The heat capacity is 2.57 MJ/(m³ K). In displacements as large as classical thermal motion's, the cubic forces are 18% of the harmonic ones. The strongest bonds set that figure, which says little of a loosely held atom. Over all the modes, most of which carry little heat, the phonons' widths are on average 53.7% of their frequencies, and would be 8.6% without four-phonon scattering. Four-phonon collisions make 58% of the scattering of those that carry the heat.", "Half of the heat is carried by phonons below 27 cm⁻¹, and nine tenths below 161, in a spectrum that reaches 3168 and whose widest gap runs from 1690 to 2868. Half is carried by free paths of over 1.1 nm, in modes that hold 0.17% of the heat capacity. Half is carried by phonons that are faster than 1.9 km/s, and half by those that live longer than 0.60 ps. These medians follow whichever modes still carry the heat, so more scattering can raise them.", "By frequency, in steps of 50 cm⁻¹ from zero, the shares of the heat are 81, 8, 1, 2, 2, 0, 0, 1 and 1%, with 5% above 450. By branch, counted from the lowest at each wavevector, the first 6 carry 38, 18, 22, 1, 1 and 1%, and the other 198 together 18%.", "These are the 8 modes with the largest shares of the heat on this mesh of 180 wavevectors, each with its number of equivalent wavevectors, its frequency, speed and lifetime, and their joint share: branch 1 at q = (1/3, 0, 0), ×2, 17 cm⁻¹, 2.1 km/s, 3.0 ps, 7.3%; branch 1 at q = (0, 1/3, 1/5), ×4, 19 cm⁻¹, 2.1 km/s, 2.0 ps, 6.9%; branch 3 at q = (0, 0, 1/5), ×2, 18 cm⁻¹, 3.1 km/s, 2.1 ps, 6.6%; branch 3 at q = (1/3, 0, 0), ×2, 30 cm⁻¹, 3.0 km/s, 1.3 ps, 6.6%; branch 1 at q = (0, 0, 1/5), ×2, 9 cm⁻¹, 1.7 km/s, 5.3 ps, 4.9%; branch 2 at q = (1/3, 1/3, 0), ×4, 26 cm⁻¹, 1.9 km/s, 1.1 ps, 3.5%; branch 1 at q = (0, 1/3, 0), ×2, 12 cm⁻¹, 1.6 km/s, 2.7 ps, 3.5%; branch 1 at q = (1/3, 1/3, 1/5), ×8, 19 cm⁻¹, 2.3 km/s, 0.41 ps, 3.1%. The modes nearest Γ also stand for the longer waves that the mesh misses, so their shares, and those of the lowest frequencies, depend on the mesh. The four-phonon rates are sampled at random, so the lifetime and share of a mode that is scattered mostly that way can be far off.", "It would be 2% higher without four-phonon scattering, the same with one isotope of each element, and the same by relaxation times. Tunnelling between modes gives 99% of it, or 4.3 W/(m K), which is left out of the shares of the heat above. In grains of 100 nm, whose walls scatter every phonon, it is 4.36 W/(m K), or 100% as much. That includes 4.3 W/(m K) of tunnelling, which was calculated again with the walls' scattering added to the modes' widths. Of the heat in those grains, tunnelling aside, half is carried below 27 cm⁻¹ and nine tenths below 172, and the lowest three branches carry 77%. With tunnelling, the conductivity within such a grain is 4.41 W/(m K) along a, 4.59 along b and 4.09 along c. Tunnelling isn't calculated again for the mean values without four-phonon scattering and with one isotope of each element, but is held at 4.3 W/(m K).", "By the fitted force constants, the lowest optical mode at Γ is 39 cm⁻¹, with 62% of its kinetic energy on O (31% on O2 and 31% on O1) and 30% on C (15% on C4); and the lowest mode of the waves that double the cell, at q = (1/2, 1/2, 1/2), is 28 cm⁻¹, with 41% of its kinetic energy on Br, 27% on C and 18% on O (11% on O2). Under 40 cm⁻¹ the fit can be off by tens of cm⁻¹, and can hide a weak instability. A mode can be low because its atoms are heavy, so these shares needn't show which atom is held most loosely.", "At 600 K its phonons are strongly damped. Heat then also shifts their frequencies, which is left out, and can change the value by a third or more. The widths and the four-phonon share may be too high, and the conductivity too low, since the crystal has stiff bonds, with phonons up to 3168 cm⁻¹, and where such bonds swing, as in a molecular ion, this method can overstate four-phonon scattering. Hydrogen's zero-point motion is large, and its effect on the force constants is left out. In our test, r²SCAN gave LiH 1.5 times its measured conductivity, and NaH 3 times a pressed pellet's.", "In its harmonic spectrum, by frozen waves, a mode at Γ or on the zone's boundary is too soft, beside the calculation's noise, to be sure of its frequency or that it's real."]}, "run_times": {"this_property": ["Drawing of randomly displaced supercells: 10 s on 4 vCPUs (AMD EPYC).", "r²SCAN+rVV10 single point, 74 runs: from 11 s (204 atoms, 2 k-points) to 61 s (340 atoms, 4 k-points) on 16 vCPUs (Intel Xeon), summing to 38 min.", "r²SCAN DFPT permittivity and Born charges with their ground state (68 atoms, 16 k-points, further k-points of its own for the field's response): 37 s on 16 vCPUs (Intel Xeon).", "phono3py and FourPhonon, phonon Boltzmann transport with three-phonon scattering and randomly sampled four-phonon processes, after a fit of force constants to given forces (68 atoms, 180 three-phonon q-points): 60 min on 32 vCPUs (AMD EPYC).", "Together these used 42 vCPU-hours."]}}